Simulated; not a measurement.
{"formula": "Ca3Pd", "space_group": "Cmcm", "property": "optical response and colour of a metal", "method": {"name": "r²SCAN", "program": "dft", "known_error": "In our tests on 21 metals, its reflectance near 633 nm missed the measured one by 4 percentage points in the median, but by 19 to 28 in copper, TiN and AuAl₂, and in an earlier test by 38 in VN."}, "notes": ["The spectrum is that of independent particles, without local fields or spin–orbit coupling. The free electrons' damping isn't calculated, but taken as 0.1 eV. The transitions between bands are smeared by 0.1 eV, and their lifetimes, which would smooth peaks and dips, are left out.", "A reflectance is a flat surface's at normal incidence, and the colour is that of its mirror reflection in daylight. They and ε are means over polarisations. The film is free-standing and has that mean ε, and the sunlight is AM1.5G. The sphere is far smaller than the wavelength, and a value for a range is a mean over photon energy.", "Local fields would change ε most for light polarised perpendicular to its layers.", "The lowest plasmon is taken as the first energy at which ε₁ rises through zero with an ε₂ under 2, or under 5 if that zero is sharp. The strongest peak of energy loss can lie far higher. Over 8 eV ε₁ often grazes zero, so the plasmon can be many eV wide, and another zero could have counted. Its energy hasn't been tested against measurement."], "caution": "The crystal's structure or ground state is in some doubt; see the notes after the results.", "values": {"unscreened_plasma_energy_of_free_electrons_eV": 2.87, "least_unscreened_plasma_energy_over_polarisations_eV": 2.33, "polarisation_of_plasmon_and_onset": "along b", "lowest_plasmon_eV": 9.19, "interband_onset_eV": null, "reflectance_percent": {"450 nm": 51, "550 nm": 67, "633 nm": 71, "650 nm": 72}, "permittivity_at_633_nm": {"ε1": -8.6, "ε2": 6.1}, "interband_ε2": {"0.5 eV": 79, "0.75 eV": 52, "1 eV": 31, "1.25 eV": 19, "1.5 eV": 12, "2 eV": 5.7, "3 eV": 3.4, "5 eV": 2.9}, "plasmonic_quality_−ε1/ε2_at_633_nm": 1.4, "colour_CIELAB": {"L*": 85, "a*": -3, "b*": 15, "C*": 15}, "sunlight_absorbed_by_an_opaque_piece_percent": 31, "daylight_through_a_10_nm_film_percent": 56, "width_of_hyperbolic_range_eV": 0.0, "absorption_of_a_small_sphere_in_water_um2_per_um3": {"400 to 700 nm": 54, "700 to 1350 nm": 5.3}, "mean_interband_ε2_from_800_to_2500_nm": 35}, "structure": {"cell": {"a": 4.058, "b": 12.953, "c": 9.639}, "sites": [["Ca", "4c", 0, 0.0812, 0.25], ["Ca", "8f", 0, 0.3528, 0.0676], ["Pd", "4c", 0, 0.7459, 0.25]], "relaxed_in": "r²SCAN", "starting_structure": "a calculated one from the Alexandria database"}, "ground_state": {"method": "r²SCAN", "program": "dft", "energy_above_hull_meV_per_atom": 7, "magnetic_order": "none"}, "notes_on_the_results": {"notes": ["The free electrons' plasma energy is 2.87 eV (2.8 along a, 3.4 along b and 2.3 along c). The plasmon is given for light polarised along b, where the crystal conducts best. That polarisation's ε₁ first rises through zero at 4.43 eV, but with an ε₂ of 2.6 that is too damped to count as a plasmon. With such a loss a zero counts only if its width is under a fifth of its energy, and this one's width is more than that energy. The lowest zero that is sharp, or has little loss, is the plasmon at 9.19 eV.", "Up to 8 eV, the mean ε₂ of the transitions between bands has a local peak of 3.8 at 3.4 eV. For light polarised along b, the ε₂ of the transitions between bands is already over 1 at 0.3 eV, the lowest energy that is looked at, so no onset is given. A clear window, in which it stays under 1 just above the plasmon, is looked for only where the plasmon lies under 5 eV.", "At 633 nm, depending on the polarisation, it reflects 65% along a, 74% along b and 75% along c, a contrast of 10 points.", "Between 0.5 and 5 eV, a small sphere of it in water absorbs with its most prominent peak at 2.68 eV, where its cross-section for each volume is 95 μm² per μm³ and ε is −3.5 + 2.6i for the polarisation that absorbs most. The sphere's plasmon needs ε₁ near −3.5 and a small ε₂.", "From 4.44 eV to 5.21 eV, ε₁ is negative for one polarisation and positive for another, and that is the widest of several such stretches. But to count as hyperbolic it has to be larger in size than ε₂ in both, and no such range is 0.05 eV wide. Within that stretch it comes nearest at 4.72 eV, where ε is −0.06 + 2.8i along a, 0.27 + 2.8i along b and −0.60 + 2.9i along c.", "The remaining notes are on the crystal's structure and ground state.", "Another structure of this formula, one from the Materials Project in space group Pnma, lies 7 meV per atom below the crystal."]}, "run_times": {"this_property": ["r²SCAN single point with independent-particle optics (8 atoms, 288 k-points, 144-point k-mesh for the optics, 159 bands, k·p interpolation between the k-points): 2.2 min on 4 vCPUs (AMD EPYC)."]}}